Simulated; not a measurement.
{"formula": "CsK2LiI4", "space_group": "Cmcm", "property": "Bader charges", "method": {"name": "r²SCAN+rVV10, with Bader's analysis of the density", "program": "our DFT code", "known_error": "In our tests on over 100 crystals, our DFT code's and VASP's mean charges of an element differed by 0.01 e in the median, and by about 0.3 e at most, in perchlorates, where our DFT code's match a calculation with all the electrons."}, "notes": ["A Bader charge is not an oxidation state: in a salt it's usually smaller, and in an alloy it also counts how the atoms share the space.", "Our own script averages the atoms' charges, and gives any maximum of the density on a bond between two like atoms of a non-metal or metalloid to those atoms.", "The values leave out spin–orbit coupling.", "The remaining notes are on the crystal's structure and ground state.", "The gap of a halide in r²SCAN+rVV10 is typically 25 to 35% too narrow, by our tests.", "With spin–orbit coupling a gap in r²SCAN+rVV10 is usually too narrow, so it needn't be nearer the real one than the gap without."], "values": {"mean_charges_e": {"Cs": 0.83, "K": 0.82, "Li": 0.89, "I": -0.84}, "mean_basin_volumes_Å3": {"Cs": 43.1, "K": 22.4, "Li": 4.2, "I": 62.3}}, "structure": {"cell": {"a": 4.88, "b": 16.664, "c": 16.969}, "sites": [["Cs", "4c", 0, 0.1055, 0.25], ["K", "8f", 0, 0.3667, 0.0517], ["Li", "4c", 0, 0.8351, 0.25], ["I", "4a", 0, 0, 0], ["I", "4c", 0, 0.4242, 0.25], ["I", "8f", 0, 0.266, 0.6239]], "relaxed_in": "r²SCAN+rVV10", "starting_structure": "a calculated one from the Alexandria database"}, "ground_state": {"method": "r²SCAN+rVV10", "program": "our DFT code", "energy_above_hull_meV_per_atom": 14, "magnetic_order": "none"}, "run_times": {"this_property": ["Our DFT code, r²SCAN+rVV10 single point with Bader charges (16 atoms, 80 k-points): 16 s on 16 vCPUs (Intel Xeon)."]}}